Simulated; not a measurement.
{"formula": "Cu2S", "space_group": "Pnma", "property": "band gap", "method": {"name": "HSE06, without phonons or spin–orbit coupling, but for the values that name the coupling", "program": "dft", "known_error": "In our tests on 80 compounds of Cu or Ag, HSE06 missed the measured gap by 0.35 eV on average, and was usually too narrow."}, "notes": ["HSE06's band edges were sought on its k-mesh, at points where the ground state's bands lie at or near their edges, and where its own levels pointed to a narrower gap. So a place that symmetry doesn't fix is usually taken from those bands, and is only rough.", "Coordinates of k are in the reciprocal axes of the conventional cell."], "caution": "The crystal's structure or ground state is in some doubt; see the notes after the results.", "structure": {"cell": {"a": 7.032, "b": 3.992, "c": 6.472}, "sites": [["Cu", "4c", 0.0327, 0.25, 0.137], ["Cu", "4c", 0.2146, 0.25, 0.7759], ["S", "4c", 0.2221, 0.25, 0.42]], "relaxed_in": "r²SCAN", "starting_structure": "a calculated one from the Open Quantum Materials Database"}, "values": {"band_gap_eV": 0.85, "gap_type": "indirect", "valence_top_at": "Γ", "conduction_bottom_at": "near k = (0, 0.39, 0)", "least_direct_gap_eV": 1.64, "least_direct_gap_at": "near k = (0, 0.39, 0)", "band_gap_with_spin_orbit_eV": 0.84}, "measured": ["Measured on Cu2S (chalcocite, orthorhombic): band gap 1.2 eV (direct).", "Measured on Cu2S (phase not stated): band gap 1.21 eV.", "Measured on Cu2S (P21/c): band gap 1.2 eV (p-type).", "Measured on Cu2S (γ): smallest direct gap 1.83 eV (film, 300 K, transmission and reflection).", "Measured on Cu2S (γ (chalcocite), P21/c): smallest direct gap 1.7 eV (film, 300 K, transmission and reflection)."], "ground_state": {"method": "r²SCAN", "program": "dft", "energy_above_hull_meV_per_atom": 31, "band_gap_eV": 0.12, "magnetic_order": "none"}, "notes_on_the_results": {"notes": ["The gap with spin–orbit coupling is HSE06's, less the 0.01 eV that the coupling takes from the gap in r²SCAN on this structure.", "The remaining notes are on the crystal's structure and ground state.", "Another structure of this formula, one from the Materials Project in space group P2_1/c, lies 12 meV per atom below the crystal.", "Another structure of this formula, one from the Materials Project in space group P4_32_12, lies 6 meV per atom below the crystal."]}, "run_times": {"this_property": ["HSE06 single point with band energies (12 atoms, 108 k-points, bands at 3 k-points): 24 s on 16 vCPUs (AMD EPYC).", "HSE06 single point (12 atoms, 108 k-points): 21 s on 16 vCPUs (AMD EPYC).", "r²SCAN+SOC single point with band energies (12 atoms, 90 k-points, with a search for the band edges over many further k-points): 14 s on 16 vCPUs (AMD EPYC).", "Together these used 16 vCPU-minutes.", "Of these, the runs added for a study of the band edges with spin–orbit coupling (methods run: r²SCAN+SOC) used 3.7 vCPU-minutes.", "A calculation may also rest on runs that weren't added for it."]}}